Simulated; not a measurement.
{"formula": "TaCl5", "space_group": "C2/m", "property": "relaxed structure and ground state", "method": {"name": "SCAN", "program": "VASP 6.6.1", "in_general": "The crystal is relaxed with density functional theory in VASP, a plane-wave PAW code, using SCAN, a meta-GGA functional, with spin. DFT starts from a learned potential's guess (PET-MAD or PET-OMat) where that lies near the starting structure, and from the starting structure too where the guess goes far. A few collinear magnetic orders are tried wherever a moment survives, and the relaxation keeps the starting symmetry unless such an order lowers it. All this is at 0 K, for perfectly ordered crystals, without zero-point energy, spin–orbit coupling, a Hubbard U or long-range dispersion forces. VASP gives the energies, forces and stresses, and our own optimiser moves the atoms and the cell, with the stress corrected for the finite cutoff."}, "values": {"volume_Å3_per_atom": 27.45, "density_g_per_cm3": 3.61, "formation_energy_eV_per_atom": -1.57, "band_gap_eV": 3.08, "least_direct_gap_eV": 3.09, "magnetic_order": "none"}, "structure": {"cell": {"a": 18.711, "b": 17.894, "c": 5.902, "beta": 90.12}, "sites": [["Ta", "4g", 0, 0.1104, 0], ["Ta", "8j", 0.1667, 0.3896, 0.4781], ["Cl", "4i", 0.0511, 0, 0.22], ["Cl", "4i", 0.2822, 0, 0.7411], ["Cl", "4i", 0.3844, 0, 0.3026], ["Cl", "8j", 0.0547, 0.1904, 0.2391], ["Cl", "8j", 0.0675, 0.4016, 0.2487], ["Cl", "8j", 0.0992, 0.0985, 0.7719], ["Cl", "8j", 0.1119, 0.3098, 0.7171], ["Cl", "8j", 0.2213, 0.3099, 0.2388], ["Cl", "8j", 0.2341, 0.0986, 0.2926]], "relaxed_in": "SCAN", "starting_structure": "a measured one from the Crystallography Open Database", "before_relaxation": {"space_group": "C2/m", "cell": {"a": 18.278, "b": 17.766, "c": 5.85, "beta": 90.62}, "sites": [["Ta", "4g", 0, 0.1106, 0], ["Ta", "8j", 0.1667, 0.3893, 0.4772], ["Cl", "4i", 0.052, 0, 0.225], ["Cl", "4i", 0.2806, 0, 0.7446], ["Cl", "4i", 0.3858, 0, 0.3014], ["Cl", "8j", 0.056, 0.1915, 0.2408], ["Cl", "8j", 0.0651, 0.4019, 0.244], ["Cl", "8j", 0.1021, 0.0974, 0.7735], ["Cl", "8j", 0.1109, 0.3089, 0.7155], ["Cl", "8j", 0.2226, 0.3087, 0.2389], ["Cl", "8j", 0.2316, 0.0976, 0.2893]]}}, "measured": ["Measured at 193 K: a = 18.278 Å, b = 17.766 Å, c = 5.850 Å and β = 90.62° (Rabe and Müller, Zeitschrift für Kristallographie - New Crystal Structures 215, 1, 2000; COD 8101222). The relaxed volume is 4.0% larger. In the measured cell, the relaxed fractional coordinates put every atom within 0.06 Å of its measured place."], "notes_on_the_results": {"notes": ["Relaxed TaCl₅: space group C2/m, 36 atoms in the primitive cell, 27.45 Å³ per atom, 3.61 g/cm³", "Neighbours: Ta1 and Ta2 have 6 Cl at 2.25 to 2.55 Å [TaCl₆ octahedron, uneven bonds, angles 78 to 101°]. Cl1, Cl2 and Cl3 have 2 Ta at 2.55 Å (102° apart). Cl4, Cl5, Cl6, Cl7, Cl8 and Cl9 have 1 Ta at 2.25 to 2.31 Å. The shortest Ta–Ta distance is 3.95 Å.", "The strongest bonds, judged by their lengths, form separate Ta₂Cl₁₀ groups, and the shortest contact between those is Cl–Cl at 3.64 Å.", "Formation energy: −1.570 eV per atom, from bcc Ta (space group Im-3m) and Cl₂ molecules.", "Magnetism: no moments survive from a start with parallel spins.", "Band gap (SCAN): 3.08 eV, indirect, from Γ to a point near k = (0.5, 0, 0.17). At their nearest, the two edges' k-points lie 0.24 Å⁻¹ apart. The least direct gap is 3.09 eV, at Γ. Here k is in the reciprocal axes of the conventional cell."]}, "run_times": {"this_calculation": ["The learned potential PET-MAD, first guess at the structure, which DFT may not use (36 atoms): 17 s on 4 vCPUs (AMD EPYC).", "VASP, SCAN single point (36 atoms, 4 k-points, spin-polarised, light settings): 22 min on 16 vCPUs (AMD EPYC).", "The learned potential PET-OMat, finite-difference Hessian to precondition DFT's relaxation, 3 runs (36 atoms): 10 to 19 s each on 4 vCPUs (AMD EPYC), summing to 43 s.", "VASP, SCAN relaxation, unconverged (36 atoms, 4 k-points, 26 steps): 71 min on 16 vCPUs (AMD EPYC).", "VASP, SCAN relaxation (36 atoms, 5 k-points, 26 steps): 57 min on 16 vCPUs (AMD EPYC).", "VASP, SCAN relaxation (36 atoms, 24 k-points, 12 steps): 52 min on 32 vCPUs (Intel Xeon).", "VASP, SCAN single point with band energies (36 atoms, 12 k-points, bands at 62 k-points): 24 min on 16 vCPUs (AMD EPYC).", "Together these used 74 vCPU-hours."]}}